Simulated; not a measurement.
{"formula": "Cs3MnCl6", "space_group": "I4/mmm", "property": "effective masses", "method": {"name": "r²SCAN+U+rVV10 without spin–orbit coupling or phonons, as the bare bands' conductivity masses, averaged over each edge's carriers at 300 K", "program": "The DFT code and BoltzTraP2 26.3.1", "known_error": "We have no test on magnets, whose masses depend strongly on the functional and the U."}, "notes": ["A carrier's mass is the harmonic mean over directions.", "The distance to the next band is the least at one k-point, among the states within 0.1 eV of the edge.", "The moments are held in their order, which a real crystal may have lost at 300 K. Another order, even of nearly the same energy, can halve or double a heavy mass.", "These masses can depend strongly on the U, and with the same U two codes differed by a quarter in one of our tests. Real carriers in such a crystal may hop as small polarons, which are left out.", "The remaining notes are on the crystal's structure and ground state.", "In our tests on five chlorides and bromides, the gap in r²SCAN with a U was up to 1.5 eV too narrow.", "r²SCAN+U+rVV10 can choose the wrong magnetic order, or give one to a crystal that really has none."], "caution": "Some of these results are doubtful; see the notes after them.", "structure": {"cell": {"a": 7.498, "c": 12.375}, "sites": [["Cs", "2a", 0, 0, 0], ["Cs", "4d", 0, 0.5, 0.25], ["Mn", "2b", 0, 0, 0.5], ["Cl", "4e", 0, 0, 0.2737], ["Cl", "8j", 0.198, 0.5, 0]], "relaxed_in": "r²SCAN+U+rVV10 (U = 1.7 eV on Mn)", "starting_structure": "a calculated one from the Alexandria database"}, "values": {"electron_mass_mₑ": 2.3, "electron_masses_by_direction_mₑ": {"in the ab plane": 1.5, "along c": 47}, "electron_density_of_states_mass_mₑ": 2.9, "effective_density_of_conduction_states_at_300_K_per_cm3": 1.3e+20, "distance_to_the_next_conduction_band_of_its_spin_eV": 2.15, "hole_mass_mₑ": 2.0, "hole_masses_by_direction_mₑ": {"in the ab plane": 26, "along c": 0.7}, "hole_density_of_states_mass_mₑ": 6.1, "effective_density_of_valence_states_at_300_K_per_cm3": 3.8e+20, "distance_to_the_next_valence_band_of_its_spin_eV": 0.32}, "ground_state": {"method": "r²SCAN+U+rVV10", "program": "dft", "energy_above_hull_meV_per_atom": 77, "magnetic_order": "antiferromagnetic"}, "notes_on_the_results": {"notes": ["The gap of these bands, 1.47 eV, is well under HSE06's, 2.54, but HSE06 can overstate the gaps of such compounds, so either may be the nearer.", "The magnetic cell is twice as large as the crystal's primitive cell. That folds the bands, so the next band can be the same one, brought from another wavevector."]}, "run_times": {"this_property": ["r²SCAN+U+rVV10 single point with band energies, 5 runs (20 atoms, 64 k-points, spin-polarised): from 22 s (bands at 18 k-points) to 2.3 min (bands at 254 k-points) on 16 vCPUs (Intel Xeon), summing to 8.0 min.", "BoltzTraP2, band interpolation and Boltzmann transport (20 atoms, 6 bands, 362 irreducible k-points): 3 s on 4 vCPUs (Intel Xeon).", "Together these used 2.1 vCPU-hours."]}}